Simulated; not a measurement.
{"formula": "Li2Cu4S3", "space_group": "C2/m", "property": "band gap", "method": {"name": "HSE06, without phonons or spin–orbit coupling, but for the values that name the coupling", "program": "dft", "known_error": "In our tests on 80 compounds of Cu or Ag, HSE06 missed the measured gap by 0.35 eV on average, and was usually too narrow."}, "notes": ["Coordinates of k are in the reciprocal axes of the conventional cell."], "caution": "The crystal's structure or ground state is in some doubt; see the notes after the results.", "structure": {"cell": {"a": 15.615, "b": 3.769, "c": 9.823, "beta": 107.85}, "sites": [["Li", "4i", 0.1762, 0, 0.4165], ["Li", "4i", 0.2717, 0, 0.1405], ["Cu", "4i", 0.0836, 0, 0.9672], ["Cu", "4i", 0.086, 0, 0.6146], ["Cu", "4i", 0.4569, 0, 0.8643], ["Cu", "4i", 0.4593, 0, 0.5946], ["S", "4i", 0.0128, 0, 0.259], ["S", "4i", 0.3306, 0, 0.4065], ["S", "4i", 0.3351, 0, 0.9386]], "relaxed_in": "r²SCAN", "starting_structure": "a calculated one from the Alexandria database"}, "values": {"band_gap_eV": 0.95, "gap_type": "direct", "valence_top_at": "Γ", "conduction_bottom_at": "Γ", "least_direct_gap_eV": 0.95, "band_gap_with_spin_orbit_eV": 0.95}, "ground_state": {"method": "r²SCAN", "program": "dft", "energy_above_hull_meV_per_atom": 29, "band_gap_eV": 0.31, "magnetic_order": "none"}, "notes_on_the_results": {"notes": ["The conduction bands are as low at the zone-boundary point k = (1, 0, 0), to within 0.01 eV.", "Spin–orbit coupling doesn't change the gap in r²SCAN on this structure, and so is taken not to change HSE06's.", "The remaining notes are on the crystal's structure and ground state.", "Learned potentials relaxed some other structures of this formula and put them higher, and DFT didn't calculate them, so one may still be lower."]}, "run_times": {"this_property": ["HSE06 single point with band energies (18 atoms, 60 k-points, bands at 2 k-points): 70 s on 16 vCPUs (Intel Xeon).", "HSE06 single point (18 atoms, 60 k-points): 46 s on 16 vCPUs (Intel Xeon).", "r²SCAN+SOC single point with band energies (18 atoms, 60 k-points, with a search for the band edges over many further k-points): 34 s on 16 vCPUs (Intel Xeon).", "Together these used 40 vCPU-minutes.", "Of these, the runs added for a study of the band edges with spin–orbit coupling (methods run: r²SCAN+SOC) used 9.1 vCPU-minutes.", "A calculation may also rest on runs that weren't added for it."]}}